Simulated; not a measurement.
{"formula": "SrMg16Al12", "space_group": "R3m", "property": "Bader charges", "method": {"name": "r²SCAN, with Bader's analysis of the density", "program": "our DFT code", "known_error": "In our tests on over 100 crystals, our DFT code's and VASP's mean charges of an element differed by 0.01 e in the median, and by about 0.3 e at most, in perchlorates, where our DFT code's match a calculation with all the electrons."}, "notes": ["Sites are numbered by element in the order of the structure's list, and are given only where an element's atoms differ by 0.05 e or more.", "A Bader charge is not an oxidation state: in a salt it's usually smaller, and in an alloy it also counts how the atoms share the space.", "Our own script averages the atoms' charges, and gives any maximum of the density on a bond between two like atoms of a non-metal or metalloid to those atoms.", "Electrons between the atoms, as in an electride, count as an atom's unless the density has a maximum there."], "caution": "The crystal's structure or ground state is in some doubt; see the notes after the results.", "values": {"mean_charges_e": {"Sr": 1.08, "Mg": 1.33, "Al": -1.87}, "charges_of_unlike_sites_e": {"Mg1": 1.46, "Mg2": 1.36, "Mg3": 1.32, "Mg4": 1.31, "Mg5": 1.32, "Al1": -1.92, "Al2": -1.89, "Al3": -1.83}, "mean_basin_volumes_Å3": {"Sr": 18.7, "Mg": 8.8, "Al": 35.9}}, "structure": {"cell": {"a": 15.05, "c": 9.024}, "sites": [["Sr", "3a", 0, 0, 0.0012], ["Mg", "3a", 0, 0, 0.379], ["Mg", "9b", 0.1337, 0.8663, 0.9244], ["Mg", "9b", 0.2189, 0.7811, 0.156], ["Mg", "9b", 0.2225, 0.7775, 0.5346], ["Mg", "18c", 0.0073, 0.3071, 0.6786], ["Al", "9b", 0.0619, 0.9381, 0.6784], ["Al", "9b", 0.1207, 0.8793, 0.4387], ["Al", "18c", 0.1499, 0.4807, 0.8589]], "relaxed_in": "r²SCAN", "starting_structure": "a calculated one from the Alexandria database"}, "ground_state": {"method": "r²SCAN", "program": "our DFT code", "energy_above_hull_meV_per_atom": 24, "magnetic_order": "none"}, "notes_on_the_results": {"notes": ["The remaining notes are on the crystal's structure and ground state.", "Another structure of this formula, one from the Materials Project in space group I-43m, lies 5 meV per atom below the crystal."]}, "run_times": {"this_property": ["Our DFT code, r²SCAN single point with Bader charges (29 atoms, 175 k-points): 35 s on 16 vCPUs (AMD EPYC)."]}}